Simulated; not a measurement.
{"formula": "MnSnGeO5", "space_group": "C2/c", "property": "band gap and magnetic moments under pressure", "method": {"name": "r²SCAN+U (U = 1.7 eV on Mn), from cells of slightly less and more volume with the shape and atoms relaxed, at 0 K", "program": "dft", "known_error": "In our tests of r²SCAN on nine mostly stiff crystals without moments, the gap's dE/d ln V was on average 1.0 eV from the measured one and its dE/dP 7 meV per GPa, though a soft crystal's error per GPa can be many times that, and those tests say nothing of a magnet's slopes."}, "notes": ["The slopes leave out spin–orbit coupling, which can change them.", "The remaining notes are on the crystal's structure and ground state.", "In our tests on oxides of divalent Mn or Ni, the gap in r²SCAN with a U was mostly too narrow, by up to 1.8 eV.", "r²SCAN+U can choose the wrong magnetic order, or give one to a crystal that really has none."], "caution": "Some of these results are doubtful; see the notes after them.", "structure": {"cell": {"a": 6.681, "b": 8.808, "c": 7.299, "beta": 113.77}, "sites": [["Mn", "4e", 0, 0.3312, 0.25], ["Sn", "4a", 0, 0, 0], ["Ge", "4e", 0, 0.6767, 0.25], ["O", "4e", 0, 0.0967, 0.25], ["O", "8f", 0.126, 0.2077, 0.6322], ["O", "8f", 0.1737, 0.4527, 0.9232]], "relaxed_in": "r²SCAN+U (U = 1.7 eV on Mn)", "starting_structure": "a calculated one from the Alexandria database"}, "values": {"gap_slope_with_pressure_meV_per_GPa": -23.6, "gap_slope_with_log_volume_eV": 2.17, "least_direct_gap_slope_with_log_volume_eV": null, "log_moment_slope_with_log_volume": 0.04, "hydrostatic_bulk_modulus_GPa": 91.8}, "ground_state": {"method": "r²SCAN+U", "program": "dft", "energy_above_hull_meV_per_atom": 44, "band_gap_eV": 2.28, "band_gap_with_spin_orbit_eV": 2.28, "magnetic_order": "antiferromagnetic"}, "notes_on_the_results": {"notes": ["With 2% less and more volume (steps of 0.02 in ln V), and the shape and atoms relaxed, in the same magnetic order, the pressure changes by +2.15 and −1.53 GPa, which is a bulk modulus of 91.8 GPa. Each 1% of volume changes a by 0.78%, b by 0.01% and c by 0.40%, and the angles too.", "The r²SCAN+U gap changes by −41 meV when squeezed and by +46 meV when stretched, so dE/d ln V is 2.17 eV and dE/dP is −23.6 meV per GPa.", "The least direct gap changes by −46 meV when squeezed and by +58 meV when stretched. Those make no single slope. The squeezed side alone gives a dE/d ln V of 2.28 eV and the stretched side 2.92, and neither counts as a result.", "The integral of the spin density's size, which is 0.62 μB per atom, changes by −0.09% when squeezed and by +0.09% when stretched, so d ln m/d ln V is 0.04.", "A small strain leads to a lower energy, so the structure may be unstable, and these results are for it with its symmetry kept."]}, "run_times": {"this_property": ["r²SCAN+U relaxation in a fixed cell, 9 runs (16 atoms, 245 k-points, spin-polarised): from 33 s (4 steps) to 2.8 min (5 steps) on 16 vCPUs, summing to 15 min.", "r²SCAN+U single point with band energies, 3 runs (16 atoms, 245 k-points, spin-polarised): from 17 s (bands at 55 k-points) to 18 s (bands at 53 k-points) on 16 vCPUs (AMD EPYC), summing to 53 s.", "Together these used 4.2 vCPU-hours."]}}